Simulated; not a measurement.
{"material": "amorphous Si₆₅Al₃₀B₅ oxynitride with 56% N", "nominal_atomic_percent": {"Al": 12.37, "B": 2.06, "N": 32.91, "O": 25.86, "Si": 26.8}, "how_its_cells_were_made": "The learned potential PET-MAD-S 1.6 cooled 6 melts of about 97 atoms (starting temperature 3900 to 4400 K) at 110 to 120 K/ps, with its pressure corrected to DFT's, to 45% of their starting temperature, and then to 300 K in a few ps. VASP, in r²SCAN+rVV10 without spin, then relaxed each glass's atoms and volume at 0 K. Springs kept the hot anions from pairing. So fast a quench leaves more disorder than a real glass has, and the composition may really crystallise or unmix.", "cell": "Number 6 of 6. One cell's values scatter about the glass's.", "atoms_in_the_cell": {"Al": 12, "B": 2, "N": 32, "O": 25, "Si": 26}, "structure": {"method": "A learned potential's quench, last relaxed in r²SCAN+rVV10 by our DFT code.", "cubic_cell_side_angstrom": 10.271, "positions_angstrom": {"Al": [[0.46, 0.37, 6.77], [2.3, 7.89, 7.98], [2.43, 3.92, 2.77], [1.37, 0.1, 9.54], [4.93, 10.09, 4.07], [0.55, 4.98, 1.17], [7.86, 8.41, 2.21], [5.43, 0.14, 0.91], [10.16, 3.83, 4.21], [8.73, 4.28, 9.8], [7.91, 9.69, 5.3], [2.14, 1.46, 4.36]], "B": [[8.57, 5.64, 2.43], [4.5, 7.67, 2.95]], "N": [[6.27, 6.57, 10.05], [9.22, 8.46, 1.01], [9.72, 10.19, 9.23], [5.74, 2.45, 7.8], [4.74, 7.05, 1.64], [1.3, 6.62, 5.01], [7.14, 2.06, 2.85], [8.83, 2.58, 5.16], [3.62, 5.68, 6.21], [9.45, 0.94, 1.59], [5.28, 2.01, 0.59], [1.94, 10.0, 7.8], [7.3, 0.67, 8.2], [2.95, 2.81, 8.92], [3.78, 7.11, 8.83], [3.3, 7.37, 3.72], [6.11, 4.49, 2.14], [9.18, 9.79, 6.56], [2.0, 3.35, 4.47], [7.52, 3.03, 10.26], [0.75, 6.83, 7.65], [0.54, 3.41, 2.29], [3.21, 8.3, 6.41], [0.36, 4.32, 9.46], [1.7, 9.25, 0.73], [4.22, 0.13, 2.4], [6.47, 0.79, 5.32], [0.81, 6.61, 0.22], [7.26, 10.03, 1.19], [7.54, 6.66, 2.39], [0.02, 4.5, 6.11], [6.33, 6.4, 7.34]], "O": [[1.76, 1.07, 2.51], [3.5, 0.41, 5.1], [6.27, 5.96, 4.67], [0.43, 2.25, 7.56], [3.05, 0.85, 0.19], [1.8, 5.54, 2.42], [8.38, 3.3, 7.95], [8.19, 9.73, 3.54], [4.09, 4.49, 3.9], [8.74, 6.63, 5.96], [3.11, 3.41, 1.28], [0.7, 7.84, 2.71], [6.19, 3.46, 4.83], [3.71, 3.04, 6.38], [0.92, 0.71, 5.19], [8.98, 5.06, 1.18], [6.88, 8.36, 5.61], [8.7, 5.9, 8.92], [5.45, 8.48, 3.53], [9.22, 5.22, 3.53], [4.68, 4.66, 8.46], [4.69, 0.04, 7.33], [7.82, 8.33, 8.55], [4.92, 9.13, 10.14], [0.89, 1.88, 10.21]], "Si": [[4.61, 6.08, 7.68], [1.22, 2.94, 8.93], [4.76, 7.54, 10.19], [3.25, 4.19, 5.36], [2.77, 0.0, 1.61], [0.52, 1.91, 1.62], [7.18, 2.33, 8.73], [6.48, 2.95, 1.39], [6.01, 0.91, 7.06], [7.28, 6.84, 8.72], [7.09, 6.8, 5.83], [7.24, 2.26, 4.6], [8.94, 9.98, 0.44], [6.22, 6.14, 1.46], [5.76, 4.66, 3.85], [0.21, 6.08, 9.04], [9.45, 3.19, 6.66], [4.27, 3.23, 7.89], [1.71, 6.85, 3.39], [3.68, 2.38, 0.22], [0.55, 8.04, 1.09], [2.97, 7.06, 5.39], [8.53, 9.73, 8.09], [3.28, 9.92, 6.64], [8.02, 0.7, 2.42], [0.06, 6.19, 6.15]]}}, "density": {"method": "The volume that VASP's r²SCAN+rVV10 gave after the learned potential's quench.", "known_error": "It was 4% from the measured density (root mean square) in 45 oxide glasses and dense films.", "g_per_cm3": 2.95}, "thermal_conductivity": {"method": "Calculated by the harmonic theory of Allen and Feldman, in r²SCAN+rVV10 without spin, by our plane-wave PAW DFT code. That relaxed the cell's atoms again at its volume, to 0.003 eV/Å, and found its force constants by perturbation theory, at 500 eV and Γ. They were interpolated to 4×4×4 wavevectors, with the long-ranged forces of the Born charges. A mode's diffusivity sums its couplings to the others by the heat flux, and we gave that sum's delta function a Gaussian's standard deviation of 1.8 meV, which is four spacings of the lower half of the modes. The modes have Bose–Einstein statistics, and the structure is frozen at every temperature. Anharmonicity, the long free paths of sound waves, any electrons' heat and a film's interfaces are left out.", "known_error": "It usually reads low, and it failed its check on films. For about 55 bulk oxide glasses at room temperature, it gave a median 0.8 of the measured value, and 0.65 to 1.1 for eight in ten. About a quarter of those were measured as diffusivities, which we multiplied by our own heat capacities. For 19 oxide and nitride films the median was 0.8 too, but that range was 0.5 to 1.6, and it predicted the changes between one laboratory's films no better than assuming none. In–Zn and In–Ga–Zn oxides read 0.45 to 0.75, and no oxide of Hf or Zr could be checked. Other temperatures are nearly unchecked, and the cold values can be much lower still, as Si₃N₄'s was at 100 K.", "cautions": ["Some of these results are doubtful; see the notes after them."], "at_300_k_w_per_m_k": 1.33, "along_x_y_and_z_at_300_k_w_per_m_k": [1.28, 1.24, 1.49], "by_temperature_w_per_m_k": {"100 K": 0.519, "150 K": 0.816, "200 K": 1.04, "250 K": 1.21, "300 K": 1.33, "400 K": 1.5, "500 K": 1.6, "600 K": 1.67}, "notes_on_the_results": {"cautions": ["In this cell, halving or doubling the Gaussian changes the value at 100 K by 14%."]}}, "dielectric_response": {"method": "Perturbation theory in r²SCAN+rVV10 by our DFT code, on a shifted 2×2×2 mesh, with the ions' part from the harmonic modes at Γ. One soft mode can dominate that part in a cell.", "known_error": "These weren't themselves checked against measurements. In 356 oxide cells both constants were a median 2% above those of a method in VASP, whose static constant erred by about 25% against measured oxides. That one was 1.6 to 1.8 times too high for five of nine films with much La or Zr, and only 0.4 to 0.6 of the four highest measured constants, those of Nb₂O₅, SrTa₂O₆, LaLuO₃ and a bismuth borate.", "electronic_dielectric_constant": 3.48, "static_dielectric_constant": 7.85, "mean_born_charges_e": {"Al": 2.82, "B": 2.34, "N": -2.3, "O": -1.99, "Si": 3.26}}, "run_times": ["r²SCAN+rVV10 relaxation, perturbation theory with a field and Allen–Feldman sums in our DFT code (97 atoms): 384 s on 16 vCPUs (AMD EPYC)."]}